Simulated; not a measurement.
{"formula": "CuAlCr4S8", "space_group": "F-43m", "property": "altermagnetism and spin splitting", "method": {"name": "r²SCAN", "program": "dft", "known_error": "Its classing of a given order agreed with a second analysis for all 137 antiferromagnets in our tests, so it is as sure as the calculated order and structure."}, "notes": ["In the calculated order, spins are parallel out to 3.43 Å, and opposed in 2/3 of the Cr–Cr pairs at 3.60 Å. The real crystal's pattern can be another.", "The remaining notes are on the crystal's structure and ground state.", "r²SCAN can choose the wrong magnetic order, or give one to a crystal that really has none."], "caution": "The crystal's structure or ground state is in some doubt; see the notes after the results.", "values": {"is_altermagnet": false, "largest_spin_moment_within_a_sphere_μB": 2.74, "best_other_order_less_best_altermagnet_meV_per_magnetic_atom": -24}, "measured": ["Measured: ordered moment 2.2 μB (for Cr, 2 K, powder neutron diffraction)."], "structure": {"cell": {"a": 9.936}, "sites": [["Cu", "4a", 0, 0, 0], ["Al", "4c", 0.25, 0.25, 0.25], ["Cr", "16e", 0.6281, 0.6281, 0.6281], ["S", "16e", 0.3819, 0.3819, 0.3819], ["S", "16e", 0.8667, 0.8667, 0.8667]], "relaxed_in": "r²SCAN", "starting_structure": "a calculated one from the Materials Project"}, "ground_state": {"method": "r²SCAN", "program": "dft", "energy_above_hull_meV_per_atom": 0, "magnetic_order": "antiferromagnetic"}, "notes_on_the_results": {"notes": ["It isn't an altermagnet, since a translation takes one spin's atoms to the other's, which makes the two spins' bands the same at every k-point. Of the orders that were searched, the best altermagnet lies 24 meV per Cr higher. That compares the best order of each sort on the structure and k-points of the search's rougher runs, and so leaves out what each gains by relaxing.", "The remaining notes are on the crystal's structure and ground state.", "Without a U, the gap in r²SCAN of a compound with moments on an open d shell can be several times too narrow."]}}